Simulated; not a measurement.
{"formula": "Nb3Ir", "space_group": "Pm-3n", "property": "lattice thermal conductivity", "of": {"temperature_K": 300}, "method": {"name": "the phonons' Boltzmann equation with three-phonon, four-phonon and isotope scattering but none by electrons, and wave-like tunnelling between branches, on forces from r²SCAN", "program": "The DFT code, phono3py 4.13 and FourPhonon 1.3, with our own scripts for the force constants", "known_error": "In our test on six metals, against the lattice's part in published calculations that have the electrons' scattering, three came within 15% and three were about 2 to 4 times too high, and four carbides and nitrides that we checked for their high values were 4 to 9 times too high."}, "notes": ["The conductivity is a mean over directions, for the perfect lattice as it is at 0 K, whether or not that survives to this temperature.", "The force constants were fitted to the forces in 62 randomly displaced supercells, without the long-range forces of Born charges, which need a gap.", "In r²SCAN the crystal has no gap, or one of under 0.1 eV. Heat that electrons carry, which is most of a good metal's, is left out, and so is their scattering of phonons. In our test, InAs, InSb and black phosphorus, whose calculated gaps are under 0.1 eV, came within 13% of their measured conductivities. Cu, TiC and θ-TaN came within 15% of the lattice's part in published calculations that have that scattering, but W was 4 times as high. Al was about 2 to 3.5 times as high as published even without it.", "The strongest bonds set the cubic forces' share, which says little of a loosely held atom.", "The carriers' medians are weighted by the heat that each mode carries, and that of the free path needn't be the product of the other two. These medians follow whichever modes still carry the heat, so more scattering can raise them.", "Branches are counted from the lowest at each wavevector.", "The phonons' mesh has 1,331 wavevectors, and a listed mode's share of the heat is that of all its equivalent wavevectors together. The modes nearest Γ also stand for the longer waves that the mesh misses, so their shares, and those of the lowest frequencies, depend on the mesh.", "Tunnelling between branches is in the conductivity, and is left out of the shares of the heat and of the medians. Tunnelling isn't calculated again for any figure in grains, with one isotope or without four-phonon scattering.", "The grains' walls are taken to scatter every phonon.", "The heat capacity and the diffusivity too are the vibrations' alone.", "The supercells' electrons are smeared by 0.2 eV, which weakens any anomaly that comes from the Fermi surface.", "Wavevectors q are in the reciprocal axes of the conventional cell.", "The values leave out spin–orbit coupling."], "caution": "Some of these results are doubtful; see the notes after them.", "structure": {"cell": {"a": 5.149}, "sites": [["Nb", "6c", 0.25, 0, 0.5], ["Ir", "2a", 0, 0, 0]], "relaxed_in": "r²SCAN", "starting_structure": "a measured one from the Crystallography Open Database"}, "values": {"conductivity_W_per_m_K": 34, "isotopically_pure_conductivity_W_per_m_K": 34, "conductivity_in_100_nm_grains_W_per_m_K": 19, "lattice_thermal_diffusivity_mm2_per_s": 15, "isochoric_heat_capacity_MJ_per_m3_K": 2.29, "heat_carriers": {"median_free_path_nm": 61, "median_speed_km_per_s": 2.6, "median_lifetime_ps": 27, "percent_of_heat_capacity_that_carries_half_the_heat": 5.3}, "frequency_below_which_heat_is_carried_cm-1": {"50%": 103, "90%": 200}, "percent_of_heat_by_frequency_cm-1": {"0 to 25": 6, "25 to 50": 14, "50 to 75": 12, "75 to 100": 17, "100 to 125": 8, "125 to 150": 8, "150 to 175": 15, "175 to 200": 10, "200 to 225": 4, "225 to 250": 2, "over 250": 4}, "percent_of_heat_by_branch": {"1": 19, "2": 14, "3": 18, "4": 3, "5": 1, "6": 1, "7 to 24": 45}, "modes_that_carry_the_most_heat": [{"branch": 3, "at": "q = (1/11, 1/11, 0)", "equivalent_wavevectors": 12, "frequency_cm-1": 46, "speed_km_per_s": 5.3, "lifetime_ps": 95, "percent_of_heat": 3.6}, {"branch": 3, "at": "q = (1/11, 0, 0)", "equivalent_wavevectors": 6, "frequency_cm-1": 36, "speed_km_per_s": 5.9, "lifetime_ps": 86, "percent_of_heat": 2.3}, {"branch": 1, "at": "q = (1/11, 0, 0)", "equivalent_wavevectors": 6, "frequency_cm-1": 17, "speed_km_per_s": 2.8, "lifetime_ps": 330, "percent_of_heat": 1.9}, {"branch": 2, "at": "q = (1/11, 0, 0)", "equivalent_wavevectors": 6, "frequency_cm-1": 17, "speed_km_per_s": 2.8, "lifetime_ps": 330, "percent_of_heat": 1.9}, {"branch": 3, "at": "q = (2/11, 1/11, 1/11)", "equivalent_wavevectors": 24, "frequency_cm-1": 77, "speed_km_per_s": 4.6, "lifetime_ps": 45, "percent_of_heat": 1.9}, {"branch": 1, "at": "q = (1/11, 1/11, 0)", "equivalent_wavevectors": 12, "frequency_cm-1": 23, "speed_km_per_s": 2.7, "lifetime_ps": 180, "percent_of_heat": 1.7}, {"branch": 3, "at": "q = (1/11, 1/11, 1/11)", "equivalent_wavevectors": 8, "frequency_cm-1": 55, "speed_km_per_s": 5.0, "lifetime_ps": 82, "percent_of_heat": 1.6}, {"branch": 15, "at": "q = (3/11, 2/11, 1/11)", "equivalent_wavevectors": 48, "frequency_cm-1": 163, "speed_km_per_s": 3.9, "lifetime_ps": 26, "percent_of_heat": 1.4}], "heat_capacity_weighted_anharmonic_linewidth_percent_of_frequency": 0.23, "cubic_forces_at_classical_thermal_displacements_percent_of_harmonic": 10, "four_phonon_percent_of_heat_carrying_phonons_scattering": 5, "tunnelling_percent_of_conductivity": 2}, "ground_state": {"method": "r²SCAN", "program": "dft", "energy_above_hull_meV_per_atom": 0, "magnetic_order": "none"}, "notes_on_the_results": {"notes": ["Its phonons live so long that scattering by electrons, which is left out, may well dominate. So the conductivity may be several times too high, and fall too fast with temperature.", "The conductivity would be 6% higher without four-phonon scattering, and 4% lower in the relaxation-time approximation.", "Our own correction for the longest sound waves, which phono3py's mesh samples poorly, gives 6% of the conductivity.", "A separate calculation of its harmonic spectrum, by frozen waves, found no imaginary mode at its own wavevectors."]}, "run_times": {"this_property": ["Drawing of randomly displaced supercells: 1 s on 4 vCPUs (AMD EPYC).", "r²SCAN single point, 66 runs: from 14 s (24 atoms, 60 k-points) to 83 s (40 atoms, 36 k-points) on 16 vCPUs, summing to 41 min.", "phono3py and FourPhonon, phonon Boltzmann transport with three-phonon scattering and randomly sampled four-phonon processes, after a fit of force constants to given forces (8 atoms, 1,331 three-phonon q-points): 57 s on 16 vCPUs (Intel Xeon).", "Together these used 11 vCPU-hours."]}}